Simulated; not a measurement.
{"formula": "Zn2P2O7", "space_group": "P-1", "property": "Bader charges", "method": {"name": "r²SCAN, with Bader's analysis of the density", "program": "our DFT code", "known_error": "In our tests on over 100 crystals, our DFT code's and VASP's mean charges of an element differed by 0.01 e in the median, and by about 0.3 e at most, in perchlorates, where our DFT code's match a calculation with all the electrons."}, "notes": ["Sites are numbered by element in the order of the structure's list, and are given only where an element's atoms differ by 0.05 e or more.", "A Bader charge is not an oxidation state: in a salt it's usually smaller, and in an alloy it also counts how the atoms share the space.", "Our own script averages the atoms' charges, and gives any maximum of the density on a bond between two like atoms of a non-metal or metalloid to those atoms.", "The remaining notes are on the crystal's structure and ground state.", "The gap in r²SCAN is typically 20 to 30% too narrow, by our tests."], "structure": {"cell": {"a": 4.561, "b": 5.083, "c": 5.598, "alpha": 101.76, "beta": 100.49, "gamma": 100.63}, "sites": [["Zn", "2i", 0.4721, 0.3421, 0.7135], ["P", "2i", 0.0904, 0.7914, 0.7905], ["O", "1a", 0, 0, 0], ["O", "2i", 0.2148, 0.3868, 0.3752], ["O", "2i", 0.2735, 0.617, 0.9221], ["O", "2i", 0.2755, 0.9559, 0.6505]], "relaxed_in": "r²SCAN", "starting_structure": "a calculated one from the Open Quantum Materials Database"}, "values": {"mean_charges_e": {"Zn": 1.46, "P": 3.9, "O": -1.53}, "charges_of_unlike_sites_e": {"O1": -1.64, "O2": -1.51, "O3": -1.52, "O4": -1.51}, "mean_basin_volumes_Å3": {"Zn": 9.6, "P": 2.7, "O": 13.9}}, "ground_state": {"method": "r²SCAN", "program": "our DFT code", "energy_above_hull_meV_per_atom": 8, "magnetic_order": "none"}, "notes_on_the_results": {"notes": ["The remaining notes are on the crystal's structure and ground state.", "The crystal's relaxation began in space group P1 with 11 atoms in the primitive cell, and ended within 0.03 Å of the higher symmetry of space group P-1.", "The crystal lies 8 meV per atom above another structure of this formula, one from the Materials Project in space group Pbcm."]}, "run_times": {"this_property": ["Our DFT code, r²SCAN single point with Bader charges (11 atoms, 336 k-points): 14 s on 16 vCPUs (AMD EPYC)."]}}